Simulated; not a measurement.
{"formula": "Co2FeO4", "space_group": "Imma", "property": "band gap and magnetic moments under pressure", "method": {"name": "r²SCAN+U (U = 2.3 eV on Co and 2.5 eV on Fe), from cells of slightly less and more volume with the shape and atoms relaxed, at 0 K", "program": "dft", "known_error": "In our tests of r²SCAN on nine mostly stiff crystals without moments, the gap's dE/d ln V was on average 1.0 eV from the measured one and its dE/dP 7 meV per GPa, though a soft crystal's error per GPa can be many times that, and those tests say nothing of a magnet's slopes."}, "notes": ["The remaining notes are on the crystal's structure and ground state.", "In our tests on oxides, the gap in r²SCAN with a U missed measured ones by 0.5 eV on average, and was about as often too wide as too narrow.", "r²SCAN+U can choose the wrong magnetic order, or give one to a crystal that really has none."], "structure": {"cell": {"a": 5.822, "b": 5.88, "c": 8.279}, "sites": [["Co", "4c", 0.25, 0.25, 0.25], ["Co", "4e", 0, 0.25, 0.6229], ["Fe", "4a", 0, 0, 0], ["O", "8h", 0, 0.0299, 0.2437], ["O", "8i", 0.2329, 0.25, 0.0171]], "relaxed_in": "r²SCAN+U (U = 2.3 eV on Co and 2.5 eV on Fe)", "starting_structure": "a calculated one from the Materials Project"}, "values": {"gap_slope_with_pressure_meV_per_GPa": -11.4, "gap_slope_with_log_volume_eV": 2.13, "least_direct_gap_slope_with_log_volume_eV": 1.58, "log_moment_slope_with_log_volume": 0.87, "hydrostatic_bulk_modulus_GPa": 186}, "ground_state": {"method": "r²SCAN+U", "program": "dft", "energy_above_hull_meV_per_atom": 29, "band_gap_eV": 1.38, "magnetic_order": "ferrimagnetic"}, "notes_on_the_results": {"notes": ["With 2% less and more volume (steps of 0.02 in ln V), and the shape and atoms relaxed, in the same magnetic order, the pressure changes by +3.88 and −3.58 GPa, which is a bulk modulus of 186 GPa. Each 1% of volume changes a by 0.36%, b by 0.33% and c by 0.32%.", "The r²SCAN+U gap changes by −45 meV when squeezed and by +40 meV when stretched, so dE/d ln V is 2.13 eV and dE/dP is −11.4 meV per GPa.", "The least direct gap changes by −33 meV when squeezed and by +31 meV when stretched, so its dE/d ln V is 1.58 eV and its dE/dP is −8.5 meV per GPa.", "The integral of the spin density's size, which is 1.14 μB per atom, changes by −1.96% when squeezed and by +1.53% when stretched, so d ln m/d ln V is 0.87. The net moment doesn't change."]}, "run_times": {"this_property": ["r²SCAN+U relaxation in a fixed cell, 7 runs (14 atoms, 300 k-points, spin-polarised): from 19 s (1 step) to 55 s (4 steps) on 16 vCPUs (AMD EPYC), summing to 4.7 min.", "r²SCAN+U single point with band energies, 3 runs (14 atoms, 300 k-points, bands at 74 k-points, spin-polarised): 13 to 26 s each on 16 vCPUs (AMD EPYC), summing to 61 s.", "Together these used 91 vCPU-minutes."]}}